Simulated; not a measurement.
{"step": "AlH2(Cp)* → AlH(Cp)* + H*", "abbreviations": {"Cp": "cyclopentadienyl, C5H5"}, "face": "θ-CuAl₂(001)", "about": "Part of a network of reactions for the thermal atomic layer deposition of CuAl2 on itself. The slab was cut from the crystal at rev-vdW-DF2's lattice (a = 6.044, c = 4.870 Å), and is 7.1 Å thick, with its lowest 55% of atoms held and Al outermost. In rev-vdW-DF2 it had the lowest surface energy of 29 endings of 9 low-index faces that aren't polar, each in its smallest cell, at chemical potentials midway between those of the film's equilibria with its two neighbouring solids. In rev-vdW-DF2's tests of this slab with Cl, CO and an adatom, a finer k-mesh than the energies' moved an energy of adsorption by up to 0.07 eV (5.8%), a wider cell (where the site was the same) by 0.02 eV (1.8%), and more held layers by 0.10 eV (8.0%), where the percentages are of those energies' mean size. The film is taken to be this form of the crystal, though it may grow in another, or be amorphous.", "method": "Plane-wave PAW DFT in our DFT code. rev-vdW-DF2 made the structures and vibrations, from starts that learned potentials proposed, and r²SCAN+rVV10, optB88-vdW and RPBE are single points on those structures. optB88-vdW is close kin to rev-vdW-DF2, so their agreement shows little, and RPBE has no dispersion, so it binds large fragments too weakly. A star marks what is adsorbed. Each fragment is alone in its cell on a clean face, where a film that grows is crowded and rough. Energies are electronic, with no zero-point energy unless they say so. The slab is Al64Cu24, with its lowest 48 atoms held, in a cell of 1.46 nm² by 25 Å, with a dipole correction. Its k-mesh is 3×3 for structures and 3×3 for energies, which are extrapolated from a Gaussian smearing of 0.2 eV. Each energy had a search for lower electronic states. rev-vdW-DF2's also tested for a magnet, and the other methods have spin only where it found one. Wavenumbers are with the slab held still, so by the reduced mass the stretch of a bond to one of its atoms is too low, by up to about half where that atom is much the lighter. Reactants and products are each at their lowest found, and apart, from runs that aren't among those timed here. Free molecules and solids were relaxed in rev-vdW-DF2 too, in cells and meshes of their own, and each method has one cutoff for them and the slab. Atoms count as bonded within 1.22 times the sum of their covalent radii plus 0.1 Å, and hollows of different stacking aren't told apart.", "search": "The learned potential PET-MAD began 18 scans and 40 guesses with the bonds half made, and refined the lowest, which it also tried at 24 other places. Another learned potential climbed from 32 copies of the lowest tops. DFT tried 4 of the lowest paths, and a lower one may exist. Moves between sites and conformers are taken to be faster than the step. One calculator jumped between all these structures, which is the likely cause of any warning on its trajectory's energy.", "known_errors": ["Against 15 barriers of small molecules on Ru, Rh, Ir and NiAl, derived from measurements (three are those of functionals that match molecular beams, one of them RPBE), the mean absolute error was 0.41 eV (46% of the mean size) in rev-vdW-DF2, 0.50 (55%) in r²SCAN+rVV10, 0.35 (39%) in optB88-vdW and 0.16 (18%) in RPBE. On average rev-vdW-DF2 put the 7 from the gas 0.56 eV (77%) too low, the 5 splittings on the surface 0.29 eV (31%) too low and the 3 recombinations 0.28 eV (22%) too high. In rev-vdW-DF2, 29 differences between them of over 0.2 eV (0.87 on average) were 58% off, and 86% had the right sign. So rev-vdW-DF2 missed our pass mark (0.2 eV and 25%, with differences under 50% off and 85% right in sign). RPBE met it. Trends between faces are barely tested. No measured case had a halogen, a precursor or a large ligand, or was on Mo or a silicide.", "In all 26 whole reactions that were checked against tabulated enthalpies (of metal halides, carbonyls and RuO₄), all four methods put the way from the gaseous precursor to the film too far uphill, by a mean 1.6 to 1.9 eV a molecule (47% to 57% of the mean size). Their spread doesn't show this error, and how it's shared among the steps is unknown.", "A random 162 steps were searched again on PET-MAD alone, about three times as hard and from another seed. In rev-vdW-DF2 its top was over 0.1 eV lower (about 14% of a typical barrier) in 24, and that much higher in 11. Only 10 of the lower ones were converged saddles that lead to the products, and those were at most 0.5 eV lower.", "As a test of the program alone, VASP made r²SCAN+rVV10 single points on the same structures for 1099 steps of smaller fragments without spin. Its barriers differed from our DFT code's by a mean 0.004 eV (0.6% of their mean size), and by at most 0.03."], "outcome": "The top is a saddle that was converged on DFT's forces, with a negative curvature along its mode. DFT relaxations from its two sides gave the structures before and after it. Those could stop at 0.05 eV/Å, so either may be a shelf and no true minimum. The saddle's mode hardly changes the reacting Al–H distance, so it's mainly another motion, such as a turn, a slide or an approach to the slab.", "top_above_the_reactants_eV": {"rev-vdW-DF2": 0.62, "r²SCAN+rVV10": 0.71, "optB88-vdW": 0.68, "RPBE": 0.73, "range": "0.11 eV, 16% of their mean size (0.09 eV without RPBE)"}, "top_above_the_free_molecule_eV": {"rev-vdW-DF2": -1.13, "r²SCAN+rVV10": -1.31, "optB88-vdW": -1.08, "RPBE": -0.37, "range": "0.94 eV, 97% of their mean size (0.23 eV without RPBE)", "signs": "agree"}, "reaction_energy_eV": {"rev-vdW-DF2": 0.18, "r²SCAN+rVV10": 0.34, "optB88-vdW": 0.15, "RPBE": 0.07, "range": "0.27 eV, 146% of their mean size (0.19 eV without RPBE)", "signs": "agree"}, "rates": {"about": "By transition-state theory, at kT/h over the highest in free energy of the top and the two sides, with no tunnelling, diffusion or count of equivalent paths. Where two fragments meet, a constant is per site, and is to be multiplied by both coverages. The adsorbate's atoms vibrate harmonically on a rigid slab, with imaginary modes and those under 50 cm⁻¹ raised to that, which understates the entropy of what is loosely bound.", "°C": [200, 300, 400], "forward": {"rev-vdW-DF2_zero_point_change_to_the_top_eV": -0.1, "rev-vdW-DF2_prefactor_over_the_top_at_300_°C_per_s": "1.4e+13", "log10_rate_constant_per_s": {"rev-vdW-DF2": [7.5, 8.5, 9.3], "r²SCAN+rVV10": [6.6, 7.8, 8.6], "optB88-vdW": [6.8, 8.0, 8.8], "RPBE": [6.3, 7.6, 8.4], "range": [1.2, 0.9, 0.9], "range_without_RPBE": [0.9, 0.7, 0.7]}}, "backward": {"rev-vdW-DF2_zero_point_change_to_the_top_eV": -0.07, "rev-vdW-DF2_prefactor_over_the_top_at_300_°C_per_s": "7.6e+12", "log10_rate_constant_per_s": {"rev-vdW-DF2": [8.8, 9.5, 10.1], "r²SCAN+rVV10": [9.6, 10.2, 10.6], "optB88-vdW": [7.9, 8.8, 9.4], "RPBE": [6.4, 7.6, 8.4], "range": [3.2, 2.6, 2.2], "range_without_RPBE": [1.7, 1.4, 1.2]}}, "from_the_gas": {"about": "Of an ideal gas that is trapped at every collision, and then either leaves or takes this step, on 15 sites a nm².", "collisions_per_site_and_s_at_10_Pa": [8300.0, 7600.0, 7000.0], "log10_chance_per_collision": {"rev-vdW-DF2": [0.0, 0.0, 0.0], "r²SCAN+rVV10": [0.0, 0.0, 0.0], "optB88-vdW": [0.0, 0.0, 0.0], "RPBE": [-0.3, -0.8, -1.1], "range": [0.3, 0.8, 1.1], "range_without_RPBE": [0.0, 0.0, 0.0]}}}, "in_rev-vdW-DF2": {"apart": {"AlH2(Cp)*": "Al to 3 Al; H to 1 Al (×2)", "AlH(Cp)*": "Al to 3 Al; H to 1 Al", "H*": "H to 1 Al"}, "along_the_path": {"before": {"eV_against_the_top_on_the_structures_mesh": -0.62, "parting_Al1–H13_Å": 1.78, "bonded": "Al to 4 Al and 1 Cu; H to 1 Al (×2)"}, "top": {"eV_against_the_top_on_the_structures_mesh": 0.0, "parting_Al1–H13_Å": 2.9, "bonded": "Al to 4 Al and 1 Cu; H to 1 Al (×2)"}, "after": {"eV_against_the_top_on_the_structures_mesh": -0.27, "parting_Al1–H13_Å": 3.45, "bonded": "Al to 4 Al and 1 Cu; H to 1 Al; H to 2 Al"}}, "at_the_top": {"bonds_to_the_slab_Å": {"Al1–Cu(s)": [2.49], "Al1–Al(s)": [2.66, 2.72, 2.84, 2.86], "H12–Al(s)": [1.75], "H13–Al(s)": [1.78]}, "own_bonds_Å": {"C2–C4": 1.39, "C4–C6": 1.42, "C6–C8": 1.39, "Al1–C10": 2.07, "C2–C10": 1.46, "C8–C10": 1.45, "Al1–H12": 1.77}, "bader_charge_e": -1.05, "bader_charges_e": {"Al1": 1.33, "C2": -0.11, "C4": -0.05, "C6": -0.07, "C8": -0.11, "C10": -0.51}, "work_function_eV": {"clean": 4.06, "with_it": 4.04}, "d_band_centre_of_the_bonded_atoms_when_clean_eV": -3.8, "largest_move_of_a_slab_atom_Å": 0.38, "wavenumbers_cm-1": "351i 39 43 62 91 107 145 164 207 410 530 581 611 623 720 742 761 816 817 850 885 976 981 1048 1058 1102 1118 1158 1233 1239 1299 1364 1401 1463 3065 3098 3115 3126 3133", "structure_Å": "Al1 0.00 0.00 1.54; C2 0.62 -1.19 3.75; H3 1.56 -0.73 4.06; C4 0.39 -2.55 3.57; H5 1.13 -3.34 3.66; C6 -0.98 -2.74 3.22; H7 -1.46 -3.70 3.02; C8 -1.61 -1.50 3.16; H9 -2.66 -1.30 2.96; C10 -0.62 -0.48 3.47; H11 -0.87 0.49 3.91; H12 0.93 1.50 1.76; H13 -1.00 2.68 1.09; Cu(s) -0.20 0.09 -0.94; Al(s) 0.86 2.17 0.14; Al(s) 1.99 -1.04 0.11; Al(s) -2.20 1.25 0.26; Al(s) -1.11 -2.16 0.04; Al(s) -1.15 4.01 -0.08"}}, "notes": ["No barrier was sought between the gas and its adsorbed state."], "run_times": ["a search for a fragment's poses with the learned potential PET-MAD (101 atoms): 747 s on 16 vCPUs (Intel Xeon).", "a search for a step's saddles with the learned potential PET-MAD (101 atoms): 1,597 s on 16 vCPUs (Intel Xeon).", "rev-vdW-DF2 search for a saddle and its ends in our DFT code, with the learned potential PET-MAD choosing the steps, 2 runs (101 atoms): 1,092 to 1,850 s each on 16 vCPUs (AMD EPYC, Intel Xeon).", "rev-vdW-DF2 relaxation of a slab in our DFT code (88 atoms): 45 s on 16 vCPUs (AMD EPYC).", "rev-vdW-DF2 single point on a slab in our DFT code, with a search for lower electronic states, 3 runs (88 to 101 atoms): 29 to 243 s each on 16 vCPUs (AMD EPYC).", "r²SCAN+rVV10 single point on a slab in our DFT code, with a search for lower electronic states, 2 runs (88 to 101 atoms): 112 to 990 s each on 16 vCPUs (AMD EPYC, Intel Xeon).", "optB88-vdW single point on a slab in our DFT code, with a search for lower electronic states, 2 runs (88 to 101 atoms): 32 to 61 s each on 16 vCPUs (AMD EPYC).", "RPBE single point on a slab in our DFT code, with a search for lower electronic states, 2 runs (88 to 101 atoms): 34 to 49 s each on 16 vCPUs (AMD EPYC).", "searches for saddles and their ends with a learned potential, and not DFT (101 atoms): 29 s on one shared H100.", "rev-vdW-DF2 force constants of an adsorbate by finite differences in our DFT code, 3 runs (101 atoms): 488 to 996 s each on 16 vCPUs (AMD EPYC, Intel Xeon)."]}